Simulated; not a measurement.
{"formula": "Ba3Al2HfO8", "space_group": "P-3m1", "property": "infrared spectrum", "method": {"name": "r²SCAN, from the harmonic vibrations at Γ and the Born charges", "program": "dft", "known_error": "In our tests of r²SCAN on 200 measured infrared and Raman lines of 41 crystals, half of the frequencies were within 1.6% and nine in ten within 7%, soft ones worst, but no intensity was compared with a measurement."}, "notes": ["By symmetry, the optical modes are 5A1g + 6Eg, seen in Raman spectra alone; 6A2u + 7Eu, seen in infrared spectra alone; and A1u + A2g, seen in neither.", "Only a few kinds of bond are examined in naming a mode's motion, so it may also stretch others.", "The lines are at their harmonic, transverse frequencies, and a negative one is imaginary. Stability away from Γ wasn't calculated. Intensities are areas, averaged over directions and for a mole of the formula as it's written. A relative one has the largest as 100, and is null where symmetry forbids the line. Brackets give the direction of the field that is absorbed. Only the main shares of the kinetic energy are given.", "The values leave out spin–orbit coupling.", "The remaining notes are on the crystal's structure and ground state.", "The gap in r²SCAN is typically 20 to 30% too narrow, by our tests."], "caution": "Some of these results are doubtful; see the notes after them.", "structure": {"cell": {"a": 5.749, "c": 7.408}, "sites": [["Ba", "1a", 0, 0, 0], ["Ba", "2d", "1/3", "2/3", 0.3196], ["Al", "2d", "1/3", "2/3", 0.7648], ["Hf", "1b", 0, 0, 0.5], ["O", "2d", "1/3", "2/3", 0.9946], ["O", "6i", 0.1688, 0.8312, 0.6674]], "relaxed_in": "r²SCAN", "starting_structure": "a calculated one from the Alexandria database"}, "values": {"infrared_active_lines": 13, "strongest_line_cm-1": null, "as_calculated_for_the_unstable_structure": {"strongest_line_cm-1": 665, "its_intensity_km_per_mol": 3640, "total_intensity_km_per_mol": 11497, "highest_polar_longitudinal_frequency_cm-1": 936, "lines": [{"frequency_cm-1": -91, "symmetry": "Eu (⊥ c)", "relative_intensity": 21, "raman_active": false, "kinetic_energy": "O 64%, Ba 34%"}, {"frequency_cm-1": 93, "symmetry": "Eu (⊥ c)", "relative_intensity": 4, "raman_active": false, "kinetic_energy": "Ba 59%, O 32%"}, {"frequency_cm-1": 94, "symmetry": "Eg", "relative_intensity": null, "raman_active": true, "kinetic_energy": "Ba 61%, O 35%"}, {"frequency_cm-1": 97, "symmetry": "A2u (∥ c)", "relative_intensity": 4, "raman_active": false, "kinetic_energy": "Ba 91%"}, {"frequency_cm-1": 98, "symmetry": "A1g", "relative_intensity": null, "raman_active": true, "kinetic_energy": "Ba 93%"}, {"frequency_cm-1": 134, "symmetry": "A2u (∥ c)", "relative_intensity": 9, "raman_active": false, "kinetic_energy": "Ba 45%, Hf 38%, O 16%"}, {"frequency_cm-1": 135, "symmetry": "Eg", "relative_intensity": null, "raman_active": true, "kinetic_energy": "O 62%, Ba 37%", "motion": "turns AlO₄ groups"}, {"frequency_cm-1": 143, "symmetry": "Eu (⊥ c)", "relative_intensity": 6, "raman_active": false, "kinetic_energy": "Ba 53%, Hf 30%"}, {"frequency_cm-1": 165, "symmetry": "A2g", "relative_intensity": null, "raman_active": false, "kinetic_energy": "O 100%", "motion": "turns AlO₄ groups"}, {"frequency_cm-1": 209, "symmetry": "Eg", "relative_intensity": null, "raman_active": true, "kinetic_energy": "O 86%", "motion": "shifts AlO₄ groups"}, {"frequency_cm-1": 223, "symmetry": "A1u", "relative_intensity": null, "raman_active": false, "kinetic_energy": "O 100%", "motion": "turns AlO₄ groups"}, {"frequency_cm-1": 233, "symmetry": "Eu (⊥ c)", "relative_intensity": 39, "raman_active": false, "kinetic_energy": "O 66%, Hf 30%"}, {"frequency_cm-1": 268, "symmetry": "A2u (∥ c)", "relative_intensity": 31, "raman_active": false, "kinetic_energy": "O 44%, Hf 38%"}, {"frequency_cm-1": 302, "symmetry": "Eu (⊥ c)", "relative_intensity": 17, "raman_active": false, "kinetic_energy": "O 95%", "motion": "bends AlO₄ groups"}, {"frequency_cm-1": 306, "symmetry": "A1g", "relative_intensity": null, "raman_active": true, "kinetic_energy": "O 65%, Al 31%", "motion": "shifts AlO₄ groups"}, {"frequency_cm-1": 360, "symmetry": "Eg", "relative_intensity": null, "raman_active": true, "kinetic_energy": "O 95%", "motion": "bends AlO₄ groups"}, {"frequency_cm-1": 424, "symmetry": "A2u (∥ c)", "relative_intensity": 6, "raman_active": false, "kinetic_energy": "O 57%, Al 42%", "motion": "bends AlO₄ groups"}, {"frequency_cm-1": 442, "symmetry": "Eu (⊥ c)", "relative_intensity": 14, "raman_active": false, "kinetic_energy": "Al 57%, O 40%", "motion": "bends AlO₄ groups"}, {"frequency_cm-1": 450, "symmetry": "Eg", "relative_intensity": null, "raman_active": true, "kinetic_energy": "Al 55%, O 44%", "motion": "bends AlO₄ groups"}, {"frequency_cm-1": 471, "symmetry": "A1g", "relative_intensity": null, "raman_active": true, "kinetic_energy": "O 72%, Al 24%", "motion": "bends AlO₄ groups"}, {"frequency_cm-1": 665, "symmetry": "Eu (⊥ c)", "relative_intensity": 100, "raman_active": false, "kinetic_energy": "O 73%, Al 27%", "motion": "stretches Al–O antisymmetrically"}, {"frequency_cm-1": 692, "symmetry": "Eg", "relative_intensity": null, "raman_active": true, "kinetic_energy": "O 78%, Al 22%", "motion": "stretches Al–O antisymmetrically"}, {"frequency_cm-1": 744, "symmetry": "A2u (∥ c)", "relative_intensity": 23, "raman_active": false, "kinetic_energy": "O 92%", "motion": "stretches Al–O"}, {"frequency_cm-1": 813, "symmetry": "A1g", "relative_intensity": null, "raman_active": true, "kinetic_energy": "O 93%", "motion": "stretches Al–O"}, {"frequency_cm-1": 856, "symmetry": "A2u (∥ c)", "relative_intensity": 43, "raman_active": false, "kinetic_energy": "O 68%, Al 31%", "motion": "stretches Al–O antisymmetrically"}, {"frequency_cm-1": 867, "symmetry": "A1g", "relative_intensity": null, "raman_active": true, "kinetic_energy": "O 66%, Al 33%", "motion": "stretches Al–O antisymmetrically"}]}}, "ground_state": {"method": "r²SCAN", "program": "dft", "energy_above_hull_meV_per_atom": 50, "magnetic_order": "none"}, "notes_on_the_results": {"notes": ["No line or strength counts as a value, since the structure is unstable.", "The Born charges, as means over directions and each element's atoms, are 2.72 for Ba, 2.86 for Al, 5.00 for Hf and −2.36 for O. A line's dipole needn't follow from the mean Born charges, since their principal values run from −3.37 to −1.77 for O.", "An imaginary frequency means that in r²SCAN the crystal would distort along that vibration. Moving the atoms along the vibration at 91i cm⁻¹ would lower the space group to Cm or C2, or further, depending on how its components are combined."]}, "run_times": {"this_property": ["r²SCAN DFPT Γ-point phonons, permittivity and Born charges with their ground state (14 atoms, 48 k-points, further k-points of its own for the field's response): 31 s on 16 vCPUs (Intel Xeon)."]}}